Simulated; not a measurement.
{"formula": "C2H10Cl2N2", "space_group": "P2_1/c", "property": "refractive index and optical absorption", "method": {"name": "r²SCAN+rVV10 by independent particles, moved to HSE06's gap, without excitons, local fields, phonons or spin–orbit coupling", "program": "dft", "known_error": "In our tests on three crystals of molecules or rare-gas atoms the refractive index was 6 to 9% too high, partly because their relaxed cells are denser than the measured ones."}, "notes": ["The onsets rest on HSE06's gap, which is too narrow in such crystals, and leave out excitons, which lower a real edge and so take back much of that error, or reverse it. In our two tests, that gap lay 0.3 and 0.4 eV above the measured edge of absorption.", "Coordinates of k are in the reciprocal axes of the conventional cell.", "The remaining notes are on the crystal's structure and ground state.", "In a crystal of molecules, the gap in r²SCAN+rVV10 was typically 35 to 45% narrower than by G₀W₀ in our tests."], "structure": {"cell": {"a": 4.311, "b": 6.834, "c": 9.914, "beta": 90.92}, "sites": [["C", "4e", 0.1156, 0.0764, 0.0242], ["H", "4e", 0.1064, 0.1489, 0.6166], ["H", "4e", 0.1818, 0.7028, 0.3346], ["H", "4e", 0.195, 0.6893, 0.9887], ["H", "4e", 0.2525, 0.132, 0.9407], ["H", "4e", 0.2689, 0.0174, 0.1029], ["N", "4e", 0.0505, 0.7452, 0.417], ["Cl", "4e", 0.4191, 0.5801, 0.1705]], "relaxed_in": "r²SCAN+rVV10", "starting_structure": "a measured one from the Crystallography Open Database"}, "values": {"refractive_index_at_long_wavelengths": 1.65, "electronic_permittivity": 2.71, "refractive_index_at_589_nm": 1.66, "refractive_index_at_589_nm_by_polarisation": {"at 11° from a": 1.65, "along b": 1.66, "at 12° from c": 1.68}, "birefringence_at_long_wavelengths": 0.024, "birefringence_at_589_nm": 0.026, "abbe_number": 56, "onset_of_direct_absorption_at_1_per_μm_eV": 7.12, "onset_above_band_gap_eV": 0.29, "onset_of_direct_absorption_at_10_per_μm_eV": 7.33, "direct_absorption_at_589_nm_per_μm": 0, "efficiency_of_an_ideal_solar_cell_0.5_μm_thick_by_direct_absorption_percent": 0.0}, "ground_state": {"method": "r²SCAN+rVV10", "program": "dft", "energy_above_hull_meV_per_atom": 80, "magnetic_order": "none"}, "notes_on_the_results": {"notes": ["Every transition is moved up by 0.94 eV, which makes the least direct gap 7.04 eV, as in HSE06. The band gap in HSE06 is 6.82 eV, and without phonons nothing is absorbed between the two.", "The transition across r²SCAN+rVV10's least direct gap, at a point near k = (0, 0.22, 0), is weak: its Kane energy 2|p|²/m is 0.02 eV, as a mean over polarisations. The first transition at that point whose mean Kane energy is 1 eV or more lies 0.22 eV higher.", "Some polarisation reaches 1 per μm at 7.10 eV, and at 7.22 eV all of them do, a spread of 0.12 eV. The first polarisation lies along b and the last at 23° from a, 90° apart.", "Up to 14 eV, the mean ε₂, smoothed by 0.1 eV, has peaks of 3.7 at 9.5 eV and 3.4 at 12.5 eV."]}, "run_times": {"this_property": ["HSE06 single point with band energies (32 atoms, 24 k-points, bands at 7 k-points): 17 s on 16 vCPUs (AMD EPYC).", "r²SCAN+rVV10 single point with independent-particle optics (32 atoms, 60 k-points, 30-point k-mesh for the optics, 121 bands, k·p interpolation between the k-points): 23 s on 16 vCPUs (AMD EPYC).", "r²SCAN+rVV10 single point with independent-particle optics (32 atoms, 60 k-points, 1 k-point for the optics, 55 empty bands): 12 s on 16 vCPUs (AMD EPYC).", "Together these used 14 vCPU-minutes."]}}